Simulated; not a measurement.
{"layers_of": "Cl", "formula": "Cl", "series": "Only the coverage changes.", "face": "TaSi₂(10-12)", "about": "Part of a network of reactions for the thermal atomic layer deposition of TaSi2 on itself. The slab was cut from the crystal at rev-vdW-DF2's lattice (a = 4.800, c = 6.586 Å), and is 7.6 Å thick, with its lowest 52% of atoms held and Si outermost. In rev-vdW-DF2 it had the lowest surface energy of 24 endings of 6 low-index faces that aren't polar, each in its smallest cell, at chemical potentials midway between those of the film's equilibria with its two neighbouring solids. In rev-vdW-DF2's tests of this slab with Cl, CO and an adatom, a finer k-mesh than the energies' moved an energy of adsorption by up to 0.009 eV (0.6%), a wider cell (where the site was the same) by 0.01 eV (0.7%), and more held layers by 0.06 eV (3.8%), where the percentages are of those energies' mean size.", "method": "Plane-wave PAW DFT in our DFT code. rev-vdW-DF2 made the structures and vibrations, from starts that learned potentials proposed, and r²SCAN+rVV10, optB88-vdW and RPBE are single points on those structures. optB88-vdW is close kin to rev-vdW-DF2, so their agreement shows little. RPBE has no dispersion, so it binds large fragments too weakly, to the slab and to each other. A star marks what is adsorbed. Energies are electronic, with no zero-point energy unless they say so. PET-MAD ran with D3 dispersion. The slab is Ta27Si60, with its lowest 45 atoms held, in a cell of 1.53 nm² by 25 Å, with a dipole correction. Its k-mesh is 2×2 shifted for structures and 3×3 shifted for energies, which are extrapolated from a Gaussian smearing of 0.2 eV. Each energy had a search for lower electronic states. rev-vdW-DF2's also tested for a magnet, and the other methods have spin only where it found one. Each layer is the lowest that was found with every copy whole and touching the slab, and with no atom of the slab over about 1.8 Å from its site. It has to repeat with the cell, so an order that doesn't fit is missed. Copies may not come within bonding distance, of about 1.25 single bonds, except by metal, Si or B atoms, or as bare P. Nothing here tests a layer against breaking up, or against a compound of the film.", "known_errors": ["Against 9 binding energies of H, O and small molecules on Ru, Rh and Ir, derived from measurements, the mean absolute error was 0.33 eV (29% of the mean size) in rev-vdW-DF2, 0.49 (43%) in r²SCAN+rVV10, 0.33 (29%) in optB88-vdW and 0.29 (25%) in RPBE. In rev-vdW-DF2, all of them were too strong. RPBE's error is mostly that of NH₃ and two alkanes, which it binds too weakly or not at all. In rev-vdW-DF2, 7 differences between them of over 0.2 eV (0.61 on average) were 25% off, and 100% had the right sign. So rev-vdW-DF2 missed our pass mark (0.2 eV and 25%, with differences under 50% off and 85% right in sign). Trends between faces are barely tested. No measured case had a halogen, a precursor or a large ligand, or was on Mo or a compound.", "Against the 7 densest layers seen in vacuum on Ru and Rh, the mean absolute error was 0.10 of a layer (17% of the mean size) in rev-vdW-DF2, 0.14 (23%) in r²SCAN+rVV10, 0.10 (17%) in optB88-vdW and 0.08 (14%) in RPBE. Ours end where one more molecule binds by under 30 kT, partly at assumed temperatures, and Cl's and Br's were 56% and 31% too dense in rev-vdW-DF2, though slow sticking may limit the measured ones. Against 2 measured falls of binding with coverage on Ru, the mean absolute error was 0.18 eV (41% of the mean size) in rev-vdW-DF2, 0.15 (34%) in r²SCAN+rVV10, 0.18 (40%) in optB88-vdW and 0.07 (16%) in RPBE. So rev-vdW-DF2 met our pass mark (20% in the layers, and 0.2 eV and 50% in the falls). No measured case was of a large ligand, or on Mo or a compound.", "For 42 random fragments and faces, a search twice as long from another seed differed by 0.010 eV a copy on average over 216 counts (4% of their mean change with coverage), and 0.24 at worst, where no atom of the slab had moved by over 0.8 Å. Where one had, it was 0.037 eV a copy on average over 69 counts (11% of their mean change with coverage), and 0.23 at worst.", "In 54 random cases with no spin in the narrower cells, VASP's r²SCAN+rVV10 gave the changes in a copy's mean energy with coverage within 0.011 eV of this program's on average (2.4% of their mean size), and 0.05 eV at worst."], "search": "At each count the learned potential PET-MAD began 64 to 80 relaxations, of ordered and random arrangements and of changes to the lowest. Another learned potential also ranked the lowest, with short anneals. DFT relaxed up to 5 of each count, and a lower one may exist.", "reaction": "½ Cl2(g) → Cl*", "how_to_read": "A further copy's energy is the mean for those added since the row before. Structures have z from the clean slab's highest atom. Only the last listed copy vibrates, with everything else still, and it needn't be a typical one.", "clean_face_in_rev-vdW-DF2": {"sides_Å": [[14.3, 0.0], [-4.64, 10.68]], "repeats_of_its_smallest_cell": 3, "work_function_eV": 4.94, "highest_atoms_Å": "Si 5.92 6.02 -2.36; Si 2.70 2.46 -2.36; Si 9.14 9.58 -2.36; Si 8.87 4.92 -1.91; Si 5.65 1.36 -1.91; Si -2.21 8.48 -1.91; Si 10.40 1.93 -1.41; Si 2.54 9.04 -1.41; Si -0.68 5.49 -1.41; Ta 6.73 8.53 -1.60; Ta 3.51 4.97 -1.60; Ta 0.29 1.41 -1.60; Ta 6.55 3.79 -1.23; Ta 3.32 0.23 -1.23; Ta 9.77 7.35 -1.23; Ta 7.91 0.91 -0.78; Ta 0.05 8.03 -0.78; Ta 11.13 4.47 -0.78; Si 12.21 0.26 -0.68; Si 4.35 7.38 -0.68; Si 1.12 3.83 -0.68; Si 7.38 6.23 -0.38; Si 4.16 2.67 -0.38; Si -3.71 9.79 -0.38; Si 4.90 9.77 -0.04; Si 1.68 6.21 -0.05; Si 12.76 2.65 -0.04; Si 8.87 3.31 0.00; Si 1.00 10.43 0.00; Si -2.22 6.87 0.00"}, "layers": [{"copies": 1, "per_nm²": 0.7, "each_further_copy_eV": {"rev-vdW-DF2": -2.21, "r²SCAN+rVV10": -2.42, "optB88-vdW": -2.2, "RPBE": -1.81, "range": "0.61 eV, 28% of their mean size (0.22 eV without RPBE)", "signs": "agree"}, "in_rev-vdW-DF2": {"copies_by_their_bonds": {"Cl to 1 Si and 1 Ta": 1}, "bonds_to_the_slab_Å": {"Cl–Si": "2.21", "Cl–Ta": "2.62"}, "mean_bader_charge_e": -0.7, "work_function_eV": 4.86, "largest_move_of_a_slab_atom_Å": 0.2, "the_last_copy's_wavenumbers_cm-1": "99 159 262", "structure_Å": "Cl 6.66 0.61 1.52"}}, {"copies": 4, "per_nm²": 2.6, "each_further_copy_eV": {"rev-vdW-DF2": -2.21, "r²SCAN+rVV10": -2.43, "optB88-vdW": -2.21, "RPBE": -1.8, "range": "0.63 eV, 29% of their mean size (0.22 eV without RPBE)", "signs": "agree"}, "mean_of_all_copies_eV": {"rev-vdW-DF2": -2.21, "r²SCAN+rVV10": -2.42, "optB88-vdW": -2.2, "RPBE": -1.8}, "in_rev-vdW-DF2": {"copies_by_their_bonds": {"Cl to 1 Si and 1 Ta": 4}, "bonds_to_the_slab_Å": {"Cl–Si": "2.19 to 2.23", "Cl–Ta": "2.63 to 2.69"}, "to_the_nearest_other_copy_Å": "3.54 to 4.81", "mean_bader_charge_e": -0.7, "work_function_eV": 4.67, "largest_move_of_a_slab_atom_Å": 0.24, "the_last_copy's_wavenumbers_cm-1": "100 155 265", "structure_Å": "Cl -1.22 7.71 1.52; Cl 6.65 0.54 1.51; Cl 3.28 1.56 1.11; Cl 9.89 4.12 1.54"}}, {"copies": 6, "per_nm²": 3.9, "each_further_copy_eV": {"rev-vdW-DF2": -2.13, "r²SCAN+rVV10": -2.31, "optB88-vdW": -2.16, "RPBE": -1.79, "range": "0.52 eV, 25% of their mean size (0.18 eV without RPBE)", "signs": "agree"}, "mean_of_all_copies_eV": {"rev-vdW-DF2": -2.18, "r²SCAN+rVV10": -2.39, "optB88-vdW": -2.19, "RPBE": -1.8}, "in_rev-vdW-DF2": {"copies_by_their_bonds": {"Cl to 1 Si and 1 Ta": 5, "Cl to 1 Si": 1}, "bonds_to_the_slab_Å": {"Cl–Si": "2.12 to 2.22", "Cl–Ta": "2.63 to 2.70"}, "to_the_nearest_other_copy_Å": "3.53 to 3.81", "mean_bader_charge_e": -0.7, "work_function_eV": 4.86, "largest_move_of_a_slab_atom_Å": 0.25, "the_last_copy_is_bonded": "Cl to 1 Si", "the_last_copy's_wavenumbers_cm-1": "69 80 300", "structure_Å": "Cl 9.89 4.10 1.52; Cl 6.53 5.13 1.12; Cl 3.29 1.59 1.11; Cl 6.64 0.54 1.51; Cl -1.11 7.62 1.53; Cl 2.21 5.86 2.16"}}, {"copies": 8, "per_nm²": 5.2, "each_further_copy_eV": {"rev-vdW-DF2": -2.14, "r²SCAN+rVV10": -2.32, "optB88-vdW": -2.17, "RPBE": -1.8, "range": "0.52 eV, 25% of their mean size (0.18 eV without RPBE)", "signs": "agree"}, "mean_of_all_copies_eV": {"rev-vdW-DF2": -2.17, "r²SCAN+rVV10": -2.37, "optB88-vdW": -2.19, "RPBE": -1.8}, "in_rev-vdW-DF2": {"copies_by_their_bonds": {"Cl to 1 Si and 1 Ta": 6, "Cl to 1 Si": 2}, "bonds_to_the_slab_Å": {"Cl–Si": "2.12 to 2.21", "Cl–Ta": "2.63 to 2.69"}, "to_the_nearest_other_copy_Å": "3.53 to 3.86", "mean_bader_charge_e": -0.7, "work_function_eV": 4.99, "largest_move_of_a_slab_atom_Å": 0.35, "the_last_copy_is_bonded": "Cl to 1 Si and 1 Ta", "the_last_copy's_wavenumbers_cm-1": "105 161 272", "structure_Å": "Cl 6.56 5.14 1.13; Cl 13.40 2.38 2.15; Cl 3.31 1.59 1.12; Cl 9.97 4.03 1.52; Cl 2.24 5.86 2.15; Cl 9.80 8.70 1.14; Cl -1.12 7.57 1.52; Cl 6.66 0.54 1.52"}}, {"copies": 10, "per_nm²": 6.5, "each_further_copy_eV": {"rev-vdW-DF2": -1.87, "r²SCAN+rVV10": -2.0, "optB88-vdW": -1.94, "RPBE": -1.53, "range": "0.47 eV, 26% of their mean size (0.13 eV without RPBE)", "signs": "agree"}, "mean_of_all_copies_eV": {"rev-vdW-DF2": -2.11, "r²SCAN+rVV10": -2.3, "optB88-vdW": -2.14, "RPBE": -1.74}, "in_rev-vdW-DF2": {"copies_by_their_bonds": {"Cl to 1 Si and 1 Ta": 6, "Cl to 1 Si": 4}, "bonds_to_the_slab_Å": {"Cl–Si": "2.10 to 2.34", "Cl–Ta": "2.59 to 2.69"}, "to_the_nearest_other_copy_Å": "3.25 to 3.85", "mean_bader_charge_e": -0.69, "work_function_eV": 5.34, "largest_move_of_a_slab_atom_Å": 0.39, "the_last_copy_is_bonded": "Cl to 1 Si", "the_last_copy's_wavenumbers_cm-1": "66 80 309", "structure_Å": "Cl 2.31 5.93 2.15; Cl 13.40 2.51 2.16; Cl -3.83 9.96 1.75; Cl 10.00 3.96 1.50; Cl 3.32 1.57 1.11; Cl -1.11 7.57 1.51; Cl 8.90 7.16 1.24; Cl 6.38 5.07 1.11; Cl 6.73 0.46 1.51; Cl 5.49 9.46 2.15"}}, {"copies": 12, "per_nm²": 7.9, "mean_of_all_copies_eV": {"rev-vdW-DF2": -1.99, "r²SCAN+rVV10": -2.17, "optB88-vdW": -2.01, "RPBE": -1.57}, "in_rev-vdW-DF2": {"copies_by_their_bonds": {"Cl to 1 Si and 1 Ta": 6, "Cl to 1 Si": 5, "Cl to 2 Ta": 1}, "bonds_to_the_slab_Å": {"Cl–Si": "2.10 to 2.26", "Cl–Ta": "2.58 to 2.76"}, "to_the_nearest_other_copy_Å": "3.10 to 3.75", "mean_bader_charge_e": -0.68, "work_function_eV": 5.36, "largest_move_of_a_slab_atom_Å": 1.3, "the_last_copy_is_bonded": "Cl to 1 Si", "the_last_copy's_wavenumbers_cm-1": "79 140 305", "structure_Å": "Cl 6.72 0.45 1.49; Cl 6.43 5.17 1.09; Cl 8.86 2.99 2.18; Cl 3.58 1.57 1.13; Cl 2.57 6.18 2.23; Cl 0.78 2.77 0.56; Cl 9.72 6.02 1.13; Cl 4.90 9.12 2.13; Cl -3.09 9.80 1.88; Cl 12.06 3.30 1.31; Cl -0.95 7.36 1.50; Cl 12.65 -0.31 2.03"}}, {"copies": 14, "per_nm²": 9.2, "mean_of_all_copies_eV": {"rev-vdW-DF2": -1.92, "r²SCAN+rVV10": -2.1, "optB88-vdW": -1.96, "RPBE": -1.5}, "in_rev-vdW-DF2": {"copies_by_their_bonds": {"Cl to 1 Si and 1 Ta": 8, "Cl to 1 Si": 6}, "bonds_to_the_slab_Å": {"Cl–Si": "2.07 to 2.33", "Cl–Ta": "2.54 to 2.65"}, "to_the_nearest_other_copy_Å": "3.08 to 3.49", "mean_bader_charge_e": -0.67, "work_function_eV": 5.46, "largest_move_of_a_slab_atom_Å": 1.41, "the_last_copy_is_bonded": "Cl to 1 Si and 1 Ta", "the_last_copy's_wavenumbers_cm-1": "128 171 246", "structure_Å": "Cl 12.61 3.56 1.18; Cl 5.53 9.53 2.22; Cl 7.07 6.41 1.72; Cl 9.72 4.58 1.45; Cl 9.42 8.64 1.00; Cl 1.02 6.86 1.24; Cl 5.57 3.24 1.19; Cl 4.05 6.16 0.57; Cl -2.18 6.95 2.12; Cl 1.17 10.24 2.17; Cl 1.94 3.13 2.17; Cl 13.62 0.87 2.55; Cl -2.09 10.25 1.22; Cl 8.41 1.67 1.64"}}, {"copies": 16, "per_nm²": 10.5, "mean_of_all_copies_eV": {"rev-vdW-DF2": -1.83, "r²SCAN+rVV10": -1.98, "optB88-vdW": -1.86, "RPBE": -1.37}, "in_rev-vdW-DF2": {"copies_by_their_bonds": {"Cl to 1 Si": 7, "Cl to 1 Si and 1 Ta": 6, "Cl to 2 Ta": 2, "Cl to 2 Si": 1}, "bonds_to_the_slab_Å": {"Cl–Si": "2.06 to 2.34", "Cl–Ta": "2.45 to 2.67"}, "to_the_nearest_other_copy_Å": "3.02 to 3.22", "mean_bader_charge_e": -0.67, "work_function_eV": 5.49, "largest_move_of_a_slab_atom_Å": 1.54, "the_last_copy_is_bonded": "Cl to 1 Si", "the_last_copy's_wavenumbers_cm-1": "135 153 328", "structure_Å": "Cl 1.38 7.31 1.18; Cl 5.98 8.19 2.56; Cl 6.19 5.21 1.04; Cl 3.65 2.54 1.74; Cl 0.95 4.29 1.60; Cl 4.41 10.57 1.26; Cl 6.61 2.19 1.00; Cl 1.01 10.26 2.20; Cl 9.00 6.47 1.18; Cl -1.55 8.35 1.40; Cl 12.88 2.20 2.11; Cl 1.65 0.48 0.38; Cl 11.90 5.28 1.52; Cl 9.33 3.20 2.15; Cl 9.09 9.63 2.13; Cl 3.59 5.77 2.65"}}, {"copies": 17, "per_nm²": 11.1, "mean_of_all_copies_eV": {"rev-vdW-DF2": -1.77, "r²SCAN+rVV10": -1.91, "optB88-vdW": -1.8, "RPBE": -1.29}, "in_rev-vdW-DF2": {"copies_by_their_bonds": {"Cl to 1 Si": 9, "Cl to 1 Si and 1 Ta": 6, "Cl to 2 Ta": 2}, "bonds_to_the_slab_Å": {"Cl–Si": "2.06 to 2.26", "Cl–Ta": "2.43 to 2.67"}, "to_the_nearest_other_copy_Å": "2.93 to 3.18", "mean_bader_charge_e": -0.67, "work_function_eV": 5.61, "largest_move_of_a_slab_atom_Å": 1.52, "the_last_copy_is_bonded": "Cl to 1 Si", "the_last_copy's_wavenumbers_cm-1": "130 162 328", "structure_Å": "Cl 1.57 7.57 1.15; Cl 6.10 8.29 2.51; Cl 6.20 5.21 1.03; Cl 3.60 2.70 1.75; Cl 1.09 4.69 1.89; Cl 3.91 10.24 1.31; Cl 6.56 2.20 0.99; Cl 0.71 10.41 2.22; Cl 9.00 6.45 1.18; Cl -1.50 8.27 1.41; Cl 13.55 2.43 2.12; Cl 11.28 0.71 1.14; Cl 1.69 0.52 0.39; Cl 11.84 5.25 1.58; Cl 9.26 3.18 2.19; Cl 9.29 9.56 2.15; Cl 3.78 6.02 2.69"}}, {"copies": 19, "per_nm²": 12.4, "mean_of_all_copies_eV": {"rev-vdW-DF2": -1.59, "r²SCAN+rVV10": -1.72, "optB88-vdW": -1.62, "RPBE": -1.09}, "in_rev-vdW-DF2": {"copies_by_their_bonds": {"Cl to 1 Si": 9, "Cl to 1 Si and 1 Ta": 7, "Cl to 1 Si and 2 Ta": 2, "Cl to 1 Ta": 1}, "bonds_to_the_slab_Å": {"Cl–Si": "2.10 to 2.46", "Cl–Ta": "2.35 to 2.72"}, "to_the_nearest_other_copy_Å": "2.87 to 3.14", "mean_bader_charge_e": -0.66, "work_function_eV": 5.56, "largest_move_of_a_slab_atom_Å": 1.56, "the_last_copy_is_bonded": "Cl to 1 Si and 1 Ta", "the_last_copy's_wavenumbers_cm-1": "168 227 292", "structure_Å": "Cl 5.39 8.48 2.62; Cl 6.07 4.03 1.11; Cl 3.94 6.32 0.38; Cl 10.27 5.85 1.07; Cl 12.45 0.23 2.28; Cl 9.43 0.30 1.12; Cl 8.87 3.27 2.16; Cl 2.07 5.79 2.61; Cl 3.38 2.97 1.66; Cl -1.70 8.11 1.39; Cl 1.45 8.72 1.49; Cl 1.80 0.67 0.72; Cl 11.82 3.13 1.24; Cl 6.57 1.06 1.35; Cl -0.90 5.39 2.32; Cl 4.02 -0.03 2.91; Cl 0.28 2.40 2.72; Cl 7.46 6.46 1.77; Cl 9.55 8.78 0.96"}}], "denser_layers": "With 20 copies PET-MAD's relaxations left no such layer: one of the slab's atoms left its site (58 starts); two copies came within bonding distance (4 starts); a copy rose out of contact with the slab (2 starts). DFT didn't try that count. So the last row is where the search ended, and a real layer may saturate before or after it.", "lower_structures": ["In rev-vdW-DF2, with 14 in the cell, a start in which one of the slab's atoms left its site ended 0.32 eV a cell lower, so that layer is at best metastable.", "In rev-vdW-DF2, with 19 in the cell, a start in which one of the slab's atoms left its site ended 0.53 eV a cell lower, so that layer is at best metastable."], "whether_the_methods_agree_on_further_copies": {"margin_eV": 0.05, "on_each_member's_sign": {"agree": 5, "disagree": 0}, "on_each_pair's_order": {"agree": 4, "disagree": 0, "too_close_to_tell": 6}}, "doubts": ["Some of these results are doubtful; see the notes after them."], "notes_on_the_results": {"doubts": ["With 12, 14, 16, 17, 19 in the cell, atoms of the slab move by up to 1.6 Å, which the listed structures don't show. So those energies include a lifting of atoms or a rebuilding of the face, which wasn't searched for itself. They can lie several eV a cell above the lowest, so no further copy's energy is listed between such a row and the next."]}, "run_times": ["a search for a fragment's layers with the learned potential PET-MAD (108 atoms): 3,490 s on 16 vCPUs (AMD EPYC).", "anneals by molecular dynamics, and relaxations with a learned potential, and not DFT, 10 runs (88 to 106 atoms): 90 to 142 s each on one shared H100.", "relaxations with a learned potential, and not DFT, 10 runs (88 to 106 atoms): 1 to 4 s each on one shared H100.", "rev-vdW-DF2 relaxation of a slab in our DFT code, 43 runs (87 to 106 atoms): 36 to 466 s each on 16 vCPUs (AMD EPYC, Intel Xeon).", "rev-vdW-DF2 single point on a slab in our DFT code, with a search for lower electronic states, 12 runs (87 to 106 atoms): 24 to 489 s each on 16 vCPUs (AMD EPYC).", "r²SCAN+rVV10 single point on a slab in our DFT code, with a search for lower electronic states, 11 runs (87 to 106 atoms): 135 to 291 s each on 16 vCPUs (AMD EPYC).", "optB88-vdW single point on a slab in our DFT code, with a search for lower electronic states, 11 runs (87 to 106 atoms): 43 to 121 s each on 16 vCPUs (AMD EPYC).", "RPBE single point on a slab in our DFT code, with a search for lower electronic states, 11 runs (87 to 106 atoms): 48 to 81 s each on 16 vCPUs (AMD EPYC).", "rev-vdW-DF2 force constants of an adsorbate by finite differences in our DFT code, 10 runs (88 to 106 atoms): 102 to 202 s each on 16 vCPUs (AMD EPYC)."]}